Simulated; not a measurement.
{"formula": "Sr3ZnPdO6", "space_group": "R-3c", "property": "point defect", "of": {"defect": "O vacancy"}, "method": {"name": "DD-RSH-CAM supercell at one k-point, with the atoms held where r²SCAN left them after a search in PBEsol, and corrected for its size", "program": "VASP 6.6.1, with our DFT code for the band gap and the permittivities, and pydefect 0.10.1 for the correction", "known_error": "Seven anion vacancies' levels were 0.2 eV from measured ones on average."}, "notes": ["Charges from +2 to −2 were calculated, in a supercell of 66 atoms whose images lie 9.6 Å apart. There, at one mean-value k-point, away from Γ, VASP relaxed eleven defect structures with PBEsol, and then, with r²SCAN, the best at each charge that the defect held. A relaxation stops, often at its first step in the second functional, once it is predicted to gain under 4 meV more in the first or 8 meV in the second, and that gain is counted. One that runs out of steps may have up to 50 meV left. The size correction (after Kumagai and Oba) uses a static permittivity of 13.1 to 14.1 by axis.", "The remaining notes are on the crystal's structure and ground state.", "The gap of an oxide of Zn, Cd, In or tetravalent Sn in r²SCAN is often half the real one."], "caution": "Some of these results are doubtful; see the notes after them.", "structure": {"cell": {"a": 9.607, "c": 11.12}, "sites": [["Sr", "18e", 0.3658, 0, 0.25], ["Zn", "6a", 0, 0, 0.25], ["Pd", "6b", 0, 0, 0], ["O", "36f", 0.0211, 0.1731, 0.3871]], "relaxed_in": "r²SCAN", "starting_structure": "a guess, made by putting other elements into another crystal's structure, and relaxing or resizing it with learned potentials"}, "values": {"stable_charges": null, "transition_levels": null}, "ground_state": {"method": "r²SCAN", "program": "our DFT code", "energy_above_hull_meV_per_atom": 0, "magnetic_order": "none"}, "notes_on_the_results": {"notes": ["VASP then ran DD-RSH-CAM on five of the defect's structures and on the perfect cell, with the atoms held. Those are the states that were stable in r²SCAN or might become so, and the hybrid hasn't tested any other charge. The valence-band top is the perfect cell's highest level, moved by r²SCAN's step from its k-point to the true top, and the gap of 5.3 eV is DD-RSH-CAM's by our DFT code. DD-RSH-CAM's share of exact exchange falls from 100% at short range to 22% at long range, which is the inverse of the crystal's electronic permittivity, and is half way between at 0.3 Å. Where a band edge is made of d levels whose shell isn't full, DD-RSH-CAM's gap can be far too wide: by 1 to 3 eV in the monoxides from MnO to NiO (Liu et al., 2020, J. Phys.: Condens. Matter 32, 015502). In our tests it is 0.7 eV too wide in TiO₂, whose shell is empty, and in LiCoO₂, whose cobalt has no moment, it is 6.5 eV where HSE06 gives 4.2.", "Its levels in DD-RSH-CAM aren't settled, since not every run finished soundly.", "Counting from the valence-band top, the study from r²SCAN's energies, in HSE06's gap of 3.8 eV, has (+2/+1) at 0.73 eV; (+1/0) at 1.74 eV; (0/−1) at 2.94 eV. That puts (+2/+1) 3.09 eV, (+1/0) 2.08 eV and (0/−1) 0.88 eV below HSE06's conduction-band bottom.", "These further numbers aren't settled. By DD-RSH-CAM's own states, at +2, +1, 0 and −1, (+2/+1) lies 1.26 eV above the valence-band top, (+1/0) lies 2.57 eV above the valence-band top and (0/−1) lies 1.89 eV below the conduction-band bottom."]}, "run_times": {"this_property": ["Our DFT code, r²SCAN DFPT permittivity and Born charges with their ground state (22 atoms, 54 k-points, further k-points of its own for the field's response): 19 s on 16 vCPUs (AMD EPYC).", "Our DFT code, RPA@r²SCAN dielectric matrix at one q-point with its ground state (22 atoms, 4 k-points, 1,236 empty bands, 150 eV screening cutoff): 40 s on 16 vCPUs (Intel Xeon).", "Our DFT code, DD-RSH-CAM single point (22 atoms, 32 k-points): 53 s on 16 vCPUs (AMD EPYC).", "Our DFT code, DD-RSH-CAM's screened stand-in single point with band energies (22 atoms, 32 k-points, bands at 1 k-point): 81 s on 16 vCPUs (Intel Xeon).", "Our DFT code, r²SCAN single point (22 atoms, 32 k-points): 18 s on 4 vCPUs (Intel Xeon).", "Our DFT code, HSE06 single point with band energies (22 atoms, 32 k-points, bands at 1 k-point): 82 s on 16 vCPUs (Intel Xeon).", "Our DFT code, r²SCAN single point with band energies (22 atoms, 80 k-points, bands at 4 k-points): 24 s on 4 vCPUs (Intel Xeon).", "Our DFT code, r²SCAN DFPT Γ-point phonons, permittivity and Born charges with their ground state (22 atoms, 54 k-points, further k-points of its own for the field's response): 45 s on 16 vCPUs (AMD EPYC).", "pydefect, finite-size charge corrections, 16 runs: 2 to 4 s each on 4 vCPUs, summing to 42 s.", "Its runs, timed or not, include those on the perfect crystal, and the semilocal search for the defect's structures."]}}